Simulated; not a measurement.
{"formula": "Au3SnBi2", "space_group": "Cmcm", "property": "Mössbauer parameters", "of": {"nucleus": "119Sn"}, "method": {"name": "r²SCAN+rVV10", "program": "dft", "known_error": "In our tests its isomer shifts missed 27 measured ones by 0.12 mm/s on average, and its splittings were typically a quarter off, and too large for tin(II)."}, "notes": ["The parameters are for atoms at rest. Velocities are for the γ ray of 23.87 keV. The splitting has the sign of eQVzz, for the excited level's tabulated quadrupole moment Q of −132 mb (Stone, IAEA, INDC(NDS)-0833, 2021).", "The isomer shift is against CaSnO₃ or SnO₂, from the density at the nucleus by a straight line that is fitted to the measured shifts of 27 sites. How well it ranks similar crystals hasn't been tested.", "Spin–orbit coupling is left out, which can move the gradients at and beside Au, Sn and Bi. In our tests it moved some heavy elements' by next to nothing, and Bi's in Bi₂Se₃ by over half.", "Where the asymmetry is near 1, the signs and Vzz's axis say little."], "structure": {"cell": {"a": 13.603, "b": 7.736, "c": 5.554}, "sites": [["Au", "4a", 0, 0, 0], ["Au", "8e", 0.3481, 0, 0], ["Sn", "4c", 0, 0.3241, 0.25], ["Bi", "8g", 0.1718, 0.8377, 0.25]], "relaxed_in": "r²SCAN+rVV10", "starting_structure": "a calculated one from the Alexandria database"}, "values": {"sites": {"Sn": {"isomer_shift_mm_per_s": 2.32, "quadrupole_splitting_mm_per_s": 0.25, "Vzz_1e21_V_per_m2": -2.71, "asymmetry": 0.92, "Vzz_axis": "along b"}}}, "ground_state": {"method": "r²SCAN+rVV10", "program": "dft", "energy_above_hull_meV_per_atom": 0, "magnetic_order": "none"}, "notes_on_the_results": {"notes": ["At Sn, a coarser mesh of k-points changes the quadrupole splitting by 0.04 mm/s.", "By Löwdin's projections, Sn's valence shell holds 1.72 s and 2.69 p electrons, of which the p orbital along the axis of Vzz holds 0.92 electrons, and the two across it 0.88 each on average. These counts move charge from anions to cations, so they compare only between sites with like neighbours, and to about 0.03 electron. In our tests an imbalance of under 0.2 electron followed the gradient poorly. In a few test crystals an s electron was worth about +3.6 mm/s of shift, and a p electron −0.4."]}, "run_times": {"this_property": ["r²SCAN+rVV10 single point with electric field gradients, 2 runs (12 atoms): 13 s (320 k-points) and 21 s (720 k-points) on 16 vCPUs (AMD EPYC).", "r²SCAN+rVV10 single point (12 atoms, 320 k-points): 22 s on 16 vCPUs (AMD EPYC).", "Together these used 15 vCPU-minutes."]}}